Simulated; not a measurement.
{"formula": "Mg5VRh6", "space_group": "Cmmm", "property": "electric field gradients and quadrupole couplings", "method": {"name": "r²SCAN", "program": "dft", "known_error": "In our tests on 74 crystals, 83 quadrupole couplings of various elements lay typically 10% from the measured ones, and within 25% four times in five, though small ones can be far off."}, "notes": ["The gradients are for atoms at rest. Vzz is the tensor's principal value of largest size. A coupling is the size of eQVzz/h, for the isotope's tabulated quadrupole moment Q (Stone, IAEA, INDC(NDS)-0833, 2021). A site's number counts its element's sites in the structure's order."], "caution": "Some of these results are doubtful; see the notes after them.", "structure": {"cell": {"a": 4.333, "b": 12.98, "c": 6.169}, "sites": [["Mg", "2a", 0, 0, 0], ["Mg", "4i", 0, 0.3327, 0], ["Mg", "4j", 0, 0.3293, 0.5], ["V", "2d", 0, 0, 0.5], ["Rh", "4l", 0, 0.5, 0.2642], ["Rh", "8n", 0, 0.1592, 0.2571]], "relaxed_in": "r²SCAN", "starting_structure": "a calculated one from the Alexandria database"}, "values": {"sites": {"Mg1": {"Vzz_1e21_V_per_m2": 0.63, "asymmetry": 0.76, "isotope": "25Mg", "quadrupole_coupling_size_MHz": 3.05, "highest_NQR_line_MHz": 0.841}, "Mg2": {"Vzz_1e21_V_per_m2": -0.31, "asymmetry": 0.32, "isotope": "25Mg", "quadrupole_coupling_size_MHz": 1.48, "highest_NQR_line_MHz": 0.434}, "Mg3": {"Vzz_1e21_V_per_m2": -0.1, "asymmetry": 0.23, "isotope": "25Mg", "quadrupole_coupling_size_MHz": 0.505, "highest_NQR_line_MHz": 0.15}, "V": {"Vzz_1e21_V_per_m2": 0.61, "asymmetry": 0.21, "Vzz_axis": "along a", "isotope": "51V", "quadrupole_coupling_size_MHz": 0.764, "highest_NQR_line_MHz": 0.163}, "Rh1": {"Vzz_1e21_V_per_m2": -4.04, "asymmetry": 0.05}, "Rh2": {"Vzz_1e21_V_per_m2": 4.3, "asymmetry": 0.16}}}, "ground_state": {"method": "r²SCAN", "program": "dft", "energy_above_hull_meV_per_atom": 0, "magnetic_order": "none"}, "notes_on_the_results": {"notes": ["By Löwdin's projections, V's d orbitals hold 3.73 electrons, and dxy + dx²−y² − (dxz + dyz)/2 − dz² is +0.02, with z along the axis of Vzz. These counts move charge from anions to cations, so they compare only between sites with like neighbours, and to about 0.03 electron. A positive imbalance makes Vzz more positive, but uneven p orbitals, which aren't counted, often outweigh it.", "At Mg1, Mg2, Mg3, Rh1 and Rh2, a coarser mesh of k-points may change the gradient by up to a quarter, or by 0.04 × 10²¹ V/m² where it is small."]}, "run_times": {"this_property": ["r²SCAN single point with electric field gradients, 2 runs (12 atoms): 9 s (540 k-points) and 17 s (1,050 k-points) on 16 vCPUs (AMD EPYC).", "r²SCAN single point (12 atoms, 540 k-points): 14 s on 16 vCPUs (AMD EPYC).", "Together these used 11 vCPU-minutes."]}}